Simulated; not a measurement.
{"formula": "As2S5", "space_group": "Fdd2", "property": "infrared spectrum", "method": {"name": "r²SCAN+rVV10, from the harmonic vibrations at Γ and the Born charges, with the response to a field in r²SCAN", "program": "dft", "known_error": "In our tests of r²SCAN on 200 measured infrared and Raman lines of 41 crystals, half of the frequencies were within 1.6% and nine in ten within 7%, soft ones worst, but no intensity was compared with a measurement."}, "notes": ["By symmetry, the optical modes are 10A2, seen in Raman spectra alone; and 9A1 + 10B1 + 10B2, seen in both Raman and infrared spectra.", "Only a few kinds of bond are examined in naming a mode's motion, so it may also stretch others.", "The lines are at their harmonic, transverse frequencies. Stability away from Γ wasn't calculated. Intensities are areas, averaged over directions and for a mole of the formula as it's written. A relative one has the largest as 100, and is null where symmetry forbids the line. Brackets give the direction of the field that is absorbed. Only the main shares of the kinetic energy are given.", "The remaining notes are on the crystal's structure and ground state.", "The gap in r²SCAN+rVV10 is typically 20 to 30% too narrow, by our tests."], "structure": {"cell": {"a": 10.82, "b": 22.8, "c": 6.249}, "sites": [["As", "16b", 0.0808, 0.0623, 0], ["S", "8a", 0, 0, 0.2463], ["S", "16b", 0.0248, 0.1501, 0.1467], ["S", "16b", 0.0815, 0.4423, 0.2496]], "relaxed_in": "r²SCAN+rVV10", "starting_structure": "a calculated one from the Open Quantum Materials Database"}, "values": {"infrared_active_lines": 29, "strongest_line_cm-1": 334, "its_intensity_km_per_mol": 457, "total_intensity_km_per_mol": 1056, "highest_polar_longitudinal_frequency_cm-1": 507, "lines": [{"frequency_cm-1": 34, "symmetry": "B2 (∥ b)", "relative_intensity": 1, "raman_active": true, "kinetic_energy": "S 58%, As 42%"}, {"frequency_cm-1": 44, "symmetry": "A1 (∥ c)", "relative_intensity": 0, "raman_active": true, "kinetic_energy": "S 56%, As 44%"}, {"frequency_cm-1": 45, "symmetry": "A2", "relative_intensity": null, "raman_active": true, "kinetic_energy": "As 64%, S 36%"}, {"frequency_cm-1": 46, "symmetry": "B1 (∥ a)", "relative_intensity": 0, "raman_active": true, "kinetic_energy": "S 53%, As 47%"}, {"frequency_cm-1": 60, "symmetry": "B1 (∥ a)", "relative_intensity": 0, "raman_active": true, "kinetic_energy": "S 98%"}, {"frequency_cm-1": 61, "symmetry": "B2 (∥ b)", "relative_intensity": 2, "raman_active": true, "kinetic_energy": "S 72%, As 28%"}, {"frequency_cm-1": 90, "symmetry": "A2", "relative_intensity": null, "raman_active": true, "kinetic_energy": "S 83%, As 17%"}, {"frequency_cm-1": 93, "symmetry": "B1 (∥ a)", "relative_intensity": 2, "raman_active": true, "kinetic_energy": "As 58%, S 42%"}, {"frequency_cm-1": 105, "symmetry": "B2 (∥ b)", "relative_intensity": 7, "raman_active": true, "kinetic_energy": "S 68%, As 32%"}, {"frequency_cm-1": 110, "symmetry": "A2", "relative_intensity": null, "raman_active": true, "kinetic_energy": "As 53%, S 47%"}, {"frequency_cm-1": 116, "symmetry": "A1 (∥ c)", "relative_intensity": 4, "raman_active": true, "kinetic_energy": "S 78%, As 22%"}, {"frequency_cm-1": 136, "symmetry": "B1 (∥ a)", "relative_intensity": 1, "raman_active": true, "kinetic_energy": "S 65%, As 35%"}, {"frequency_cm-1": 150, "symmetry": "A1 (∥ c)", "relative_intensity": 0, "raman_active": true, "kinetic_energy": "As 63%, S 37%"}, {"frequency_cm-1": 156, "symmetry": "B2 (∥ b)", "relative_intensity": 0, "raman_active": true, "kinetic_energy": "S 52%, As 48%"}, {"frequency_cm-1": 158, "symmetry": "A2", "relative_intensity": null, "raman_active": true, "kinetic_energy": "S 52%, As 48%"}, {"frequency_cm-1": 166, "symmetry": "B1 (∥ a)", "relative_intensity": 0, "raman_active": true, "kinetic_energy": "S 93%"}, {"frequency_cm-1": 176, "symmetry": "A1 (∥ c)", "relative_intensity": 0, "raman_active": true, "kinetic_energy": "S 77%, As 23%"}, {"frequency_cm-1": 193, "symmetry": "B2 (∥ b)", "relative_intensity": 0, "raman_active": true, "kinetic_energy": "S 93%"}, {"frequency_cm-1": 200, "symmetry": "A2", "relative_intensity": null, "raman_active": true, "kinetic_energy": "S 94%"}, {"frequency_cm-1": 206, "symmetry": "B2 (∥ b)", "relative_intensity": 42, "raman_active": true, "kinetic_energy": "S 74%, As 26%"}, {"frequency_cm-1": 216, "symmetry": "A2", "relative_intensity": null, "raman_active": true, "kinetic_energy": "S 66%, As 34%"}, {"frequency_cm-1": 231, "symmetry": "B1 (∥ a)", "relative_intensity": 8, "raman_active": true, "kinetic_energy": "S 69%, As 31%"}, {"frequency_cm-1": 239, "symmetry": "A1 (∥ c)", "relative_intensity": 3, "raman_active": true, "kinetic_energy": "S 71%, As 29%"}, {"frequency_cm-1": 275, "symmetry": "B1 (∥ a)", "relative_intensity": 10, "raman_active": true, "kinetic_energy": "S 83%, As 17%"}, {"frequency_cm-1": 283, "symmetry": "B2 (∥ b)", "relative_intensity": 9, "raman_active": true, "kinetic_energy": "S 78%, As 22%"}, {"frequency_cm-1": 285, "symmetry": "A1 (∥ c)", "relative_intensity": 14, "raman_active": true, "kinetic_energy": "S 78%, As 22%"}, {"frequency_cm-1": 297, "symmetry": "A2", "relative_intensity": null, "raman_active": true, "kinetic_energy": "S 76%, As 24%"}, {"frequency_cm-1": 334, "symmetry": "B2 (∥ b)", "relative_intensity": 100, "raman_active": true, "kinetic_energy": "S 81%, As 19%"}, {"frequency_cm-1": 337, "symmetry": "A1 (∥ c)", "relative_intensity": 0, "raman_active": true, "kinetic_energy": "S 74%, As 26%"}, {"frequency_cm-1": 343, "symmetry": "B1 (∥ a)", "relative_intensity": 3, "raman_active": true, "kinetic_energy": "S 73%, As 27%"}, {"frequency_cm-1": 348, "symmetry": "B1 (∥ a)", "relative_intensity": 5, "raman_active": true, "kinetic_energy": "S 73%, As 27%"}, {"frequency_cm-1": 356, "symmetry": "B2 (∥ b)", "relative_intensity": 5, "raman_active": true, "kinetic_energy": "S 73%, As 27%"}, {"frequency_cm-1": 359, "symmetry": "A2", "relative_intensity": null, "raman_active": true, "kinetic_energy": "S 74%, As 26%"}, {"frequency_cm-1": 386, "symmetry": "A2", "relative_intensity": null, "raman_active": true, "kinetic_energy": "S 73%, As 27%"}, {"frequency_cm-1": 386, "symmetry": "A1 (∥ c)", "relative_intensity": 8, "raman_active": true, "kinetic_energy": "S 77%, As 23%"}, {"frequency_cm-1": 496, "symmetry": "B2 (∥ b)", "relative_intensity": 3, "raman_active": true, "kinetic_energy": "S 100%", "motion": "stretches S–S"}, {"frequency_cm-1": 498, "symmetry": "A2", "relative_intensity": null, "raman_active": true, "kinetic_energy": "S 99%", "motion": "stretches S–S"}, {"frequency_cm-1": 506, "symmetry": "A1 (∥ c)", "relative_intensity": 0, "raman_active": true, "kinetic_energy": "S 100%", "motion": "stretches S–S"}, {"frequency_cm-1": 507, "symmetry": "B1 (∥ a)", "relative_intensity": 0, "raman_active": true, "kinetic_energy": "S 100%", "motion": "stretches S–S"}]}, "ground_state": {"method": "r²SCAN+rVV10", "program": "dft", "energy_above_hull_meV_per_atom": 65, "magnetic_order": "none"}, "notes_on_the_results": {"notes": ["The Born charges, as means over directions and each element's atoms, are 2.10 for As and −0.84 for S. A line's dipole needn't follow from the mean Born charges, since their principal values run from 0.76 to 3.78 for As and from −2.70 to −0.04 for S."]}, "run_times": {"this_property": ["r²SCAN+rVV10 finite-difference Γ-point phonons with their ground state (14 atoms, 48 k-points): 2.1 min on 16 vCPUs (AMD EPYC).", "r²SCAN DFPT permittivity and Born charges with their ground state (14 atoms, 48 k-points, further k-points of its own for the field's response): 19 s on 16 vCPUs (AMD EPYC).", "Together these used 39 vCPU-minutes."]}}